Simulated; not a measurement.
{"formula": "Na2PbCeSe4", "space_group": "P2/m", "property": "electric field gradients and quadrupole couplings", "method": {"name": "r²SCAN+rVV10", "program": "dft", "known_error": "In our tests on 74 crystals, 83 quadrupole couplings of various elements lay typically 10% from the measured ones, and within 25% four times in five, though small ones can be far off."}, "notes": ["The gradients are for atoms at rest. Vzz is the tensor's principal value of largest size. A coupling is the size of eQVzz/h, for the isotope's tabulated quadrupole moment Q (Stone, IAEA, INDC(NDS)-0833, 2021). A site's number counts its element's sites in the structure's order.", "Spin–orbit coupling is left out, which can move the gradients at and beside Pb and Ce. In our tests it moved some heavy elements' by next to nothing, and Bi's in Bi₂Se₃ by over half.", "We haven't compared a gradient at Pb with measurement, so the known error doesn't cover it.", "The remaining notes are on the crystal's structure and ground state.", "r²SCAN leaves the 4f electron of trivalent Ce at the Fermi level, which can make an insulator a metal. A partly filled 4f shell has several states in r²SCAN, and a calculation can end in one that is up to 0.1 eV per atom above the lowest.", "The ground state's two gaps alone don't show whether spin–orbit coupling has inverted the bands.", "Without spin–orbit coupling, the gap in r²SCAN+rVV10 of a compound of Pb, Bi or Po can be far wider than the real one, as it is in PbTe and Bi₂Te₃.", "With spin–orbit coupling a gap in r²SCAN+rVV10 is usually too narrow, unless the bands are inverted, so it needn't be nearer the real one than the gap without."], "caution": "Some of these results are doubtful; see the notes after them.", "structure": {"cell": {"a": 7.214, "b": 4.254, "c": 7.428, "beta": 109.41}, "sites": [["Na", "1a", 0, 0, 0], ["Na", "1f", 0, 0.5, 0.5], ["Pb", "1e", 0.5, 0.5, 0], ["Ce", "1g", 0.5, 0, 0.5], ["Se", "2m", 0.2601, 0, 0.7327], ["Se", "2n", 0.2643, 0.5, 0.2684]], "relaxed_in": "r²SCAN+rVV10", "starting_structure": "a calculated one from the Alexandria database"}, "values": {"sites": {"Na1": {"Vzz_1e21_V_per_m2": -0.15, "asymmetry": 0.18, "Vzz_axis": "at 53° to its shortest bond (to Se)", "isotope": "23Na", "quadrupole_coupling_size_MHz": 0.377, "highest_NQR_line_MHz": 0.189}, "Na2": {"Vzz_1e21_V_per_m2": 0.168, "asymmetry": 0.22, "Vzz_axis": "along c", "isotope": "23Na", "quadrupole_coupling_size_MHz": 0.422, "highest_NQR_line_MHz": 0.213}, "Pb": {"Vzz_1e21_V_per_m2": 3.74, "asymmetry": 0.23}, "Ce": {"Vzz_1e21_V_per_m2": null}, "Se1": {"Vzz_1e21_V_per_m2": -6.28, "asymmetry": 0.31}, "Se2": {"Vzz_1e21_V_per_m2": 4.58, "asymmetry": 0.07}}}, "ground_state": {"method": "r²SCAN+rVV10", "program": "dft", "energy_above_hull_meV_per_atom": 13, "magnetic_order": "none"}, "notes_on_the_results": {"notes": ["In 10²¹ V/m², Vzz comes out as −7.66 (asymmetry 0.87) at Ce. That isn't given as a value, since the f shell may be partly filled, and this calculation can't be relied on for which of its orbitals are filled.", "Where the asymmetry is near 1, Vzz's sign and axis say little.", "The remaining notes are on the crystal's structure and ground state.", "Its Ce comes out tetravalent, with no moment, which is doubtful in a compound without N, O, F or Cl: in our tests Ce was trivalent in all 30 such compounds that had a gap and a measured structure, though most of their formulas ask for that. So the real crystal, if it exists, may have moments on Ce, and then a narrower gap or none, whatever the method's usual error."]}, "run_times": {"this_property": ["r²SCAN+rVV10 single point with electric field gradients (8 atoms, 200 k-points): 35 s on 4 vCPUs (AMD EPYC)."]}}